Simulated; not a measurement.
{"formula": "Li3TaO4", "space_group": "P2/c", "property": "electronic permittivity and Born charges", "method": {"name": "HSE06 perturbation theory, with the ions held, on the structure from r²SCAN", "program": "dft", "known_error": "In our tests of HSE06 on 19 crystals without moments, the electronic permittivity was typically 2% from the measured one, and at worst 35% too low."}, "notes": ["The indices and the reflectance, at normal incidence, hold well below the gap and above the vibrations, and the polarisability is by Clausius and Mossotti's relation. A single permittivity is a mean over directions, and the single index and the reflectance follow from the mean electronic permittivity. The principal indices are listed lowest first, and the birefringence is their spread.", "Tensors have x along a and y in the plane of a and b, and a Born tensor is that of the atom at its site's listed position, with a row for each direction of the field. An element's sites are numbered in the structure's order.", "The structure's stability wasn't tested in HSE06.", "The values leave out spin–orbit coupling.", "The remaining notes are on the crystal's structure and ground state.", "A crystal with this formula and space group has been made, but this one began from another, predicted structure, and needn't have the same arrangement of atoms.", "In a wide-gap oxide of Ti, V, Nb, Ta, Mo or W, the gap in r²SCAN is typically 0 to 15% below the measured edge of absorption, by our tests."], "structure": {"cell": {"a": 5.106, "b": 6.03, "c": 5.107, "beta": 108.66}, "sites": [["Li", "2e", 0, 0.082, 0.25], ["Li", "2e", 0, 0.6318, 0.25], ["Li", "2f", 0.5, 0.8753, 0.25], ["Ta", "2f", 0.5, 0.3444, 0.25], ["O", "4g", 0.2569, 0.1366, 0.019], ["O", "4g", 0.276, 0.3921, 0.4997]], "relaxed_in": "r²SCAN", "starting_structure": "a calculated one from the Open Quantum Materials Database"}, "values": {"electronic_permittivity": 3.47, "refractive_index": 1.86, "principal_refractive_indices": [1.788, 1.863, 1.932], "birefringence": 0.144, "reflectance_below_the_gap": 0.091, "electronic_polarisability_Å3_per_formula_unit": 8.02, "electronic_permittivity_tensor": [[3.22, 0, -0.11], [0, 3.47, 0], [-0.11, 0, 3.71]], "born_charges_e": [{"site": "Li1", "mean": 1.27, "tensor": [[1.41, 0, 0.11], [0, 1.34, 0], [0.25, 0, 1.05]]}, {"site": "Li2", "mean": 1.15, "tensor": [[1.49, 0, 0.15], [0, 0.79, 0], [0.06, 0, 1.17]]}, {"site": "Li3", "mean": 1.02, "tensor": [[0.67, 0, -0.17], [0, 1.33, 0], [-0.25, 0, 1.04]]}, {"site": "Ta", "mean": 5.26, "tensor": [[4.21, 0, -0.53], [0, 5.19, 0], [-0.4, 0, 6.38]]}, {"site": "O1", "mean": -2.09, "tensor": [[-1.72, -0.47, -0.38], [-0.57, -2.41, -0.72], [-0.49, -0.68, -2.14]]}, {"site": "O2", "mean": -2.25, "tensor": [[-2.18, 0.05, 0.6], [0.05, -1.91, -0.66], [0.66, -0.79, -2.67]]}]}, "ground_state": {"method": "r²SCAN", "program": "dft", "energy_above_hull_meV_per_atom": 0, "magnetic_order": "none"}, "run_times": {"this_property": ["HSE06 single point (16 atoms, 16 k-points): 8 s on 16 vCPUs (AMD EPYC).", "HSE06 DFPT permittivity and Born charges with their ground state (16 atoms, 16 k-points, further k-points of its own for the field's response): 38 s on 16 vCPUs (AMD EPYC).", "Together these used 12 vCPU-minutes."]}}